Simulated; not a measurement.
{"formula": "Nb4SiC2As", "space_group": "P-6m2", "property": "plasma frequency and Fermi velocity", "method": {"name": "r²SCAN", "program": "The DFT code and BoltzTraP2 26.3.1", "known_error": "In our tests on 28 metals, its plasma frequencies missed the measured ones by 13% in the median and were mostly too high, most of all in the magnets Fe and FeSn, at 1.7 and 2.6 times the measured."}, "notes": ["BoltzTraP2 interpolated the bands from 176 irreducible k-points. The sums over the Fermi surface are at 300 K, without spin–orbit coupling. The plasma frequency is Drude's, unscreened. All electrons are taken to have one mean free path λ, which isn't calculated. Correlations that make electrons heavier are left out."], "structure": {"cell": {"a": 3.298, "c": 12.025}, "sites": [["Nb", "2g", 0, 0, 0.3453], ["Nb", "2h", "1/3", "2/3", 0.1533], ["Si", "1a", 0, 0, 0], ["C", "2i", "2/3", "1/3", 0.2496], ["As", "1d", "1/3", "2/3", 0.5]], "relaxed_in": "r²SCAN", "starting_structure": "a calculated one from the Open Quantum Materials Database"}, "values": {"plasma_frequency_eV": 4.11, "rms_fermi_velocity_1e5_m_per_s": 5.57, "resistivity_times_mean_free_path_1e-16_ohm_m2": 17.1, "lowest_plasma_frequency_eV": 3.88, "highest_plasma_frequency_eV": 4.52, "resistivity_times_mean_free_path_along_best_axis_1e-16_ohm_m2": 13.8, "resistivity_times_mean_free_path_along_worst_axis_1e-16_ohm_m2": 19.5}, "ground_state": {"method": "r²SCAN", "program": "dft", "energy_above_hull_meV_per_atom": 40, "magnetic_order": "none"}, "notes_on_the_results": {"notes": ["The plasma frequency is 3.88 eV in the ab plane and 4.52 along c, with a root mean square of 4.11. On their own k-mesh, these sums have 0.30 states per eV and atom at the Fermi level.", "The resistivity times λ is 19.5 × 10⁻¹⁶ Ω m² in the ab plane and 13.8 along c, with a harmonic mean of 17.1."]}, "run_times": {"this_property": ["r²SCAN single point with band energies, 2 runs (8 atoms, 576 k-points): 19 s (bands at 72 k-points) and 24 s (bands at 176 k-points) on 4 vCPUs (AMD EPYC).", "r²SCAN single point with band energies (8 atoms, 576 k-points, bands at 320 k-points): 15 s on 16 vCPUs (AMD EPYC).", "BoltzTraP2, band interpolation and Boltzmann transport, 2 runs (8 atoms, 5 bands): 5 s (72 irreducible k-points) and 5 s (176 irreducible k-points) on 4 vCPUs (AMD EPYC).", "Together these used 7.5 vCPU-minutes."]}}